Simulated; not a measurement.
{"layers_of": "MeCp", "formula": "C6H7", "series": "Only the coverage changes.", "abbreviations": {"MeCp": "methylcyclopentadienyl, C6H7"}, "face": "Ir(100)", "about": "Part of a network of reactions for the thermal atomic layer deposition of Ir on itself. The slab was cut from the crystal at rev-vdW-DF2's lattice (a = 3.859 Å), and is 7.7 Å thick, with its lowest 60% of atoms held. In rev-vdW-DF2 its surface energy is 22% above that of the lowest face that was tried, (111). In rev-vdW-DF2's tests of this slab with Cl, CO and an adatom, a finer k-mesh than the energies' moved an energy of adsorption by up to 0.009 eV (0.5%), a wider cell (where the site was the same) by 0.02 eV (0.9%), and more held layers by 0.06 eV (3.3%), where the percentages are of those energies' mean size. This face is as it was cut. A real clean Ir(100) takes on a denser, nearly hexagonal top layer, which many adsorbates undo, and which wasn't calculated.", "method": "Plane-wave PAW DFT in our DFT code. rev-vdW-DF2 made the structures and vibrations, from starts that learned potentials proposed, and r²SCAN+rVV10, optB88-vdW and RPBE are single points on those structures. optB88-vdW is close kin to rev-vdW-DF2, so their agreement shows little. RPBE has no dispersion, so it binds large fragments too weakly, to the slab and to each other. A star marks what is adsorbed. Energies are electronic, with no zero-point energy unless they say so. PET-MAD ran with D3 dispersion. The slab is Ir125, with its lowest 75 atoms held, in a cell of 1.86 nm² by 27.5 Å, with a dipole correction. Its k-mesh is 2×2 shifted for structures and 3×3 shifted for energies, which are extrapolated from a Gaussian smearing of 0.2 eV. Each energy had a search for lower electronic states. rev-vdW-DF2's also tested for a magnet, and the other methods have spin only where it found one. Each layer is the lowest that was found with every copy whole and touching the slab, and with no atom of the slab over about 1.8 Å from its site. It has to repeat with the cell, so an order that doesn't fit is missed. Copies may not come within bonding distance, of about 1.25 single bonds, except by metal, Si or B atoms, or as bare P. Nothing here tests a layer against breaking up, or against a compound of the film. The cell holds only a few copies, and some counts can't pack evenly in it. So where the binding jumps, and by how much, depends on the cell as well as on the ligand. ", "known_errors": ["Against 9 binding energies of H, O and small molecules on Ru, Rh and Ir, derived from measurements, the mean absolute error was 0.33 eV (29% of the mean size) in rev-vdW-DF2, 0.49 (43%) in r²SCAN+rVV10, 0.33 (29%) in optB88-vdW and 0.29 (25%) in RPBE. In rev-vdW-DF2, all of them were too strong. RPBE's error is mostly that of NH₃ and two alkanes, which it binds too weakly or not at all. In rev-vdW-DF2, 7 differences between them of over 0.2 eV (0.61 on average) were 25% off, and 100% had the right sign. So rev-vdW-DF2 missed our pass mark (0.2 eV and 25%, with differences under 50% off and 85% right in sign). Trends between faces are barely tested. No measured case had a halogen, a precursor or a large ligand, or was on Mo or a compound.", "Against the 7 densest layers seen in vacuum on Ru and Rh, the mean absolute error was 0.10 of a layer (17% of the mean size) in rev-vdW-DF2, 0.14 (23%) in r²SCAN+rVV10, 0.10 (17%) in optB88-vdW and 0.08 (14%) in RPBE. Ours end where one more molecule binds by under 30 kT, partly at assumed temperatures, and Cl's and Br's were 56% and 31% too dense in rev-vdW-DF2, though slow sticking may limit the measured ones. Against 2 measured falls of binding with coverage on Ru, the mean absolute error was 0.18 eV (41% of the mean size) in rev-vdW-DF2, 0.15 (34%) in r²SCAN+rVV10, 0.18 (40%) in optB88-vdW and 0.07 (16%) in RPBE. So rev-vdW-DF2 met our pass mark (20% in the layers, and 0.2 eV and 50% in the falls). No measured case was of a large ligand, or on Mo or a compound.", "For 42 random fragments and faces, a search twice as long from another seed differed by 0.010 eV a copy on average over 216 counts (4% of their mean change with coverage), and 0.24 at worst, where no atom of the slab had moved by over 0.8 Å. Where one had, it was 0.037 eV a copy on average over 69 counts (11% of their mean change with coverage), and 0.23 at worst.", "In 54 random cases with no spin in the narrower cells, VASP's r²SCAN+rVV10 gave the changes in a copy's mean energy with coverage within 0.011 eV of this program's on average (2.4% of their mean size), and 0.05 eV at worst."], "search": "At each count the learned potential PET-MAD began 80 to 96 relaxations, of ordered and random arrangements and of changes to the lowest. Another learned potential also ranked the lowest, with short anneals. DFT relaxed up to 5 of each count, and a lower one may exist.", "reaction": "6 CH4(g) → (MeCp)* + 8.5 H2(g)", "how_to_read": "A further copy's energy is the mean for those added since the row before. Structures have z from the clean slab's highest atom, and leave out H. Distances between copies leave out H.", "clean_face_in_rev-vdW-DF2": {"sides_Å": [[13.64, 0.0], [0.0, 13.64]], "repeats_of_its_smallest_cell": 25, "work_function_eV": 5.81, "highest_atoms_Å": "Ir 1.36 1.36 -1.82; Ir 1.36 4.09 -1.82; Ir 1.36 6.82 -1.82; Ir 1.36 9.55 -1.82; Ir 1.36 12.28 -1.82; Ir 4.09 1.36 -1.82; Ir 4.09 4.09 -1.82; Ir 4.09 6.82 -1.82; Ir 4.09 9.55 -1.82; Ir 4.09 12.28 -1.82; Ir 6.82 1.36 -1.82; Ir 6.82 4.09 -1.82; Ir 6.82 6.82 -1.82; Ir 6.82 9.55 -1.82; Ir 6.82 12.28 -1.82; Ir 9.55 1.36 -1.82; Ir 9.55 4.09 -1.82; Ir 9.55 6.82 -1.82; Ir 9.55 9.55 -1.82; Ir 9.55 12.28 -1.82; Ir 12.28 1.36 -1.82; Ir 12.28 4.09 -1.82; Ir 12.28 6.82 -1.82; Ir 12.28 9.55 -1.82; Ir 12.28 12.28 -1.82; Ir 0.00 0.00 0.00; Ir 0.00 2.73 0.00; Ir 0.00 5.46 0.00; Ir 0.00 8.19 0.00; Ir 0.00 10.91 0.00; Ir 2.73 0.00 0.00; Ir 2.73 2.73 0.00; Ir 2.73 5.46 0.00; Ir 2.73 8.19 0.00; Ir 2.73 10.91 0.00; Ir 5.46 0.00 0.00; Ir 5.46 2.73 0.00; Ir 5.46 5.46 0.00; Ir 5.46 8.19 0.00; Ir 5.46 10.91 0.00; Ir 8.19 0.00 0.00; Ir 8.19 2.73 0.00; Ir 8.19 5.46 0.00; Ir 8.19 8.19 0.00; Ir 8.19 10.91 0.00; Ir 10.91 0.00 0.00; Ir 10.91 2.73 0.00; Ir 10.91 5.46 0.00; Ir 10.91 8.19 0.00; Ir 10.91 10.91 0.00"}, "layers": [{"copies": 1, "per_nm²": 0.5, "each_further_copy_eV": {"rev-vdW-DF2": 3.27, "r²SCAN+rVV10": 3.7, "optB88-vdW": 3.39, "RPBE": 5.55, "range": "2.28 eV, 57% of their mean size (0.43 eV without RPBE)", "signs": "agree"}, "in_rev-vdW-DF2": {"copies_by_their_bonds": {"C to 1 Ir (×5)": 1}, "bonds_to_the_slab_Å": {"C–Ir": "2.15 to 2.32"}, "mean_bader_charge_e": -0.09, "work_function_eV": 5.13, "largest_move_of_a_slab_atom_Å": 0.13, "structure_Å": "C 11.56 6.70 2.99; C 11.80 5.45 2.19; C 10.86 4.36 2.15; C 11.57 3.07 2.05; C 13.04 3.38 2.01; C 13.17 4.88 2.04"}}, {"copies": 2, "per_nm²": 1.1, "each_further_copy_eV": {"rev-vdW-DF2": 3.38, "r²SCAN+rVV10": 3.82, "optB88-vdW": 3.5, "RPBE": 5.7, "range": "2.32 eV, 57% of their mean size (0.44 eV without RPBE)", "signs": "agree"}, "mean_of_all_copies_eV": {"rev-vdW-DF2": 3.32, "r²SCAN+rVV10": 3.76, "optB88-vdW": 3.45, "RPBE": 5.63}, "in_rev-vdW-DF2": {"copies_by_their_bonds": {"C to 1 Ir (×5)": 2}, "bonds_to_the_slab_Å": {"C–Ir": "2.15 to 2.32"}, "to_the_nearest_other_copy_Å": "4.16", "mean_bader_charge_e": -0.15, "work_function_eV": 4.66, "largest_move_of_a_slab_atom_Å": 0.12, "structure_Å": "C 13.57 7.50 3.03; C 13.06 8.56 2.07; C 13.68 9.91 2.13; C 12.66 10.92 2.14; C 11.33 10.28 2.04; C 11.57 8.79 2.01; C 4.67 5.60 3.02; C 5.76 6.08 2.08; C 7.08 5.40 2.13; C 8.14 6.38 2.13; C 7.54 7.73 2.04; C 6.05 7.56 2.01"}}, {"copies": 3, "per_nm²": 1.6, "each_further_copy_eV": {"rev-vdW-DF2": 3.46, "r²SCAN+rVV10": 3.9, "optB88-vdW": 3.57, "RPBE": 5.84, "range": "2.38 eV, 57% of their mean size (0.44 eV without RPBE)", "signs": "agree"}, "mean_of_all_copies_eV": {"rev-vdW-DF2": 3.37, "r²SCAN+rVV10": 3.81, "optB88-vdW": 3.49, "RPBE": 5.7}, "in_rev-vdW-DF2": {"copies_by_their_bonds": {"C to 1 Ir (×5)": 3}, "bonds_to_the_slab_Å": {"C–Ir": "2.14 to 2.30"}, "to_the_nearest_other_copy_Å": "3.72 to 4.17", "mean_bader_charge_e": -0.2, "work_function_eV": 4.28, "largest_move_of_a_slab_atom_Å": 0.13, "structure_Å": "C 0.06 6.13 3.03; C 0.57 5.07 2.07; C 2.07 4.86 2.00; C 2.32 3.37 2.04; C 1.00 2.72 2.15; C -0.03 3.72 2.13; C 10.82 14.40 3.02; C 10.32 13.32 2.07; C 10.96 11.99 2.13; C 9.96 10.96 2.14; C 8.62 11.59 2.03; C 8.84 13.07 2.00; C 8.06 4.69 3.02; C 7.58 5.77 2.07; C 8.22 7.10 2.13; C 7.23 8.14 2.14; C 5.89 7.53 2.04; C 6.09 6.03 2.01"}}, {"copies": 4, "per_nm²": 2.1, "each_further_copy_eV": {"rev-vdW-DF2": 3.57, "r²SCAN+rVV10": 4.04, "optB88-vdW": 3.67, "RPBE": 6.06, "range": "2.49 eV, 57% of their mean size (0.47 eV without RPBE)", "signs": "agree"}, "mean_of_all_copies_eV": {"rev-vdW-DF2": 3.42, "r²SCAN+rVV10": 3.87, "optB88-vdW": 3.53, "RPBE": 5.79}, "in_rev-vdW-DF2": {"copies_by_their_bonds": {"C to 1 Ir (×5)": 4}, "bonds_to_the_slab_Å": {"C–Ir": "2.14 to 2.28"}, "to_the_nearest_other_copy_Å": "3.71 to 3.72", "mean_bader_charge_e": -0.25, "work_function_eV": 4.01, "largest_move_of_a_slab_atom_Å": 0.13, "structure_Å": "C 2.78 10.23 3.02; C 3.30 11.27 2.06; C 2.70 12.63 2.13; C 3.73 13.63 2.15; C 5.05 12.98 2.04; C 4.80 11.49 2.00; C 0.04 6.16 3.02; C 0.55 5.10 2.07; C 2.05 4.88 2.00; C 2.30 3.40 2.03; C 0.98 2.75 2.15; C -0.05 3.75 2.14; C 10.86 14.35 3.02; C 10.36 13.29 2.06; C 10.96 11.93 2.13; C 9.94 10.93 2.15; C 8.61 11.58 2.03; C 8.86 13.07 2.00; C 8.12 4.73 3.02; C 7.61 5.79 2.07; C 8.22 7.14 2.13; C 7.20 8.15 2.14; C 5.87 7.51 2.04; C 6.11 6.02 2.00"}}, {"copies": 5, "per_nm²": 2.7, "each_further_copy_eV": {"rev-vdW-DF2": 3.88, "r²SCAN+rVV10": 4.3, "optB88-vdW": 4.01, "RPBE": 6.83, "range": "2.95 eV, 62% of their mean size (0.42 eV without RPBE)", "signs": "agree"}, "mean_of_all_copies_eV": {"rev-vdW-DF2": 3.51, "r²SCAN+rVV10": 3.95, "optB88-vdW": 3.63, "RPBE": 5.99}, "in_rev-vdW-DF2": {"copies_by_their_bonds": {"C to 1 Ir (×5)": 5}, "bonds_to_the_slab_Å": {"C–Ir": "2.13 to 2.41"}, "to_the_nearest_other_copy_Å": "3.74", "mean_bader_charge_e": -0.29, "work_function_eV": 3.77, "largest_move_of_a_slab_atom_Å": 0.09, "structure_Å": "C 10.54 9.11 3.03; C 10.19 7.97 2.10; C 8.74 7.55 2.01; C 8.71 6.04 2.01; C 10.12 5.58 2.09; C 10.98 6.74 2.11; C 13.27 3.65 3.03; C 12.91 2.51 2.10; C 11.47 2.09 2.01; C 11.44 0.58 2.01; C 12.85 0.12 2.09; C 13.71 1.28 2.11; C 7.81 14.56 3.03; C 7.46 13.43 2.10; C 6.01 13.01 2.01; C 5.98 11.50 2.01; C 7.39 11.04 2.09; C 8.25 12.20 2.11; C 5.08 6.38 3.03; C 4.73 5.24 2.10; C 3.28 4.82 2.01; C 3.25 3.31 2.01; C 4.66 2.85 2.09; C 5.52 4.01 2.11; C 2.35 11.83 3.03; C 2.00 10.70 2.10; C 0.55 10.28 2.01; C 0.52 8.77 2.01; C 1.93 8.31 2.09; C 2.79 9.47 2.11"}}, {"copies": 6, "per_nm²": 3.2, "each_further_copy_eV": {"rev-vdW-DF2": 7.96, "r²SCAN+rVV10": 8.48, "optB88-vdW": 8.06, "RPBE": 11.32, "range": "3.36 eV, 38% of their mean size (0.52 eV without RPBE)", "signs": "agree"}, "mean_of_all_copies_eV": {"r²SCAN+rVV10": 4.71, "optB88-vdW": 4.37, "RPBE": 6.88}, "in_rev-vdW-DF2": {"copies_by_their_bonds": {"C to 1 Ir (×5)": 4, "C to 1 Ir (×4); C to 2 Ir": 1, "C to 1 Ir (×4)": 1}, "bonds_to_the_slab_Å": {"C–Ir": "2.04 to 2.38"}, "to_the_nearest_other_copy_Å": "2.62 to 3.13", "mean_bader_charge_e": -0.33, "work_function_eV": 3.6, "largest_move_of_a_slab_atom_Å": 0.46}}], "denser_layers": "The search stopped once further copies bound over 3.5 eV more weakly than a lone one on PET-MAD. Beyond 5 in the cell further copies bind over 3.5 eV more weakly than a lone one in rev-vdW-DF2, so those rows are forced packings. A real layer may saturate well before that.", "whether_the_methods_agree_on_further_copies": {"margin_eV": 0.05, "on_each_member's_sign": {"agree": 6, "disagree": 0}, "on_each_pair's_order": {"agree": 15, "disagree": 0}}, "run_times": ["a search for a fragment's layers with the learned potential PET-MAD (203 atoms): 4,063 s on 16 vCPUs (AMD EPYC).", "anneals by molecular dynamics, and relaxations with a learned potential, and not DFT, 6 runs (138 to 203 atoms): 95 to 130 s each on one shared H100.", "relaxations with a learned potential, and not DFT, 6 runs (138 to 203 atoms): 1 to 3 s each on one shared H100.", "rev-vdW-DF2 relaxation of a slab in our DFT code, 27 runs (125 to 203 atoms): 166 to 1,612 s each on 16 vCPUs (AMD EPYC, Intel Xeon).", "a run of our DFT code that needed more memory, 6 runs (125 to 190 atoms): 253 to 858 s each on 16 vCPUs (AMD EPYC, Intel Xeon).", "rev-vdW-DF2 single point on a slab in our DFT code, with a search for lower electronic states, 7 runs (125 to 203 atoms): 430 to 1,316 s each on 32 vCPUs (AMD EPYC, Intel Xeon).", "r²SCAN+rVV10 single point on a slab in our DFT code, with a search for lower electronic states, 6 runs (125 to 190 atoms): 519 to 754 s each on 16 vCPUs (AMD EPYC).", "optB88-vdW single point on a slab in our DFT code, with a search for lower electronic states, 6 runs (125 to 190 atoms): 178 to 975 s each on 16 vCPUs (AMD EPYC, Intel Xeon).", "RPBE single point on a slab in our DFT code, with a search for lower electronic states, 6 runs (125 to 190 atoms): 165 to 361 s each on 16 vCPUs (AMD EPYC, Intel Xeon).", "rev-vdW-DF2 single point on a slab in our DFT code, with a search for lower electronic states (125 atoms): 92 s on 16 vCPUs (AMD EPYC).", "r²SCAN+rVV10 single point on a slab in our DFT code, with a search for lower electronic states (203 atoms): 277 s on 32 vCPUs (AMD EPYC).", "optB88-vdW single point on a slab in our DFT code, with a search for lower electronic states (203 atoms): 154 s on 32 vCPUs (Intel Xeon).", "RPBE single point on a slab in our DFT code, with a search for lower electronic states (203 atoms): 120 s on 32 vCPUs (AMD EPYC)."]}